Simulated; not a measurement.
{"formula": "CaCdI4", "space_group": "C2/m", "property": "band gap", "method": {"name": "HSE06, without phonons or spin–orbit coupling, but for the values that name the coupling", "program": "dft", "known_error": "In our tests on 31 oxides and halides of Zn, Cd, Ga, In, Ge, Sn or Sb, HSE06's gap was nearly always narrower than the measured one, by 0.55 eV on average."}, "notes": ["The change that spin–orbit coupling makes to the gap is from HSE06 made self-consistent with it."], "values": {"band_gap_eV": 3.32, "gap_type": "direct", "valence_top_at": "Γ", "conduction_bottom_at": "Γ", "least_direct_gap_eV": 3.32, "band_gap_with_spin_orbit_eV": 2.99, "least_direct_gap_with_spin_orbit_eV": 2.99}, "structure": {"cell": {"a": 15.834, "b": 4.347, "c": 7.547, "beta": 118.46}, "sites": [["Ca", "2a", 0, 0, 0], ["Cd", "2d", 0, 0.5, 0.5], ["I", "4i", 0.125, 0, 0.469], ["I", "4i", 0.3731, 0, 0.05]], "relaxed_in": "r²SCAN+rVV10", "starting_structure": "a calculated one from the Alexandria database"}, "ground_state": {"method": "r²SCAN+rVV10", "program": "dft", "energy_above_hull_meV_per_atom": 13, "band_gap_eV": 2.76, "band_gap_with_spin_orbit_eV": 2.46, "magnetic_order": "none"}, "run_times": {"this_property": ["HSE06 single point with band energies, 2 runs (6 atoms): 8 s (16 k-points, bands at 1 k-point) and 22 s (48 k-points, bands at 4 k-points) on 16 vCPUs (Intel Xeon).", "HSE06+SOC single point with band energies (6 atoms, 16 k-points, bands at 1 k-point): 37 s on 16 vCPUs (Intel Xeon).", "Together these used 18 vCPU-minutes."]}}